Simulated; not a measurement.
{"formula": "Ba2Ga2Ge2P", "space_group": "C2/m", "property": "Bader charges", "method": {"name": "r²SCAN, with Bader's analysis of the density", "program": "our DFT code", "known_error": "In our tests on over 100 crystals, our DFT code's and VASP's mean charges of an element differed by 0.01 e in the median, and by about 0.3 e at most, in perchlorates, where our DFT code's match a calculation with all the electrons."}, "notes": ["A Bader charge is not an oxidation state: in a salt it's usually smaller, and in an alloy it also counts how the atoms share the space.", "Our own script averages the atoms' charges, and gives any maximum of the density on a bond between two like atoms of a non-metal or metalloid to those atoms.", "Electrons between the atoms, as in an electride, count as an atom's unless the density has a maximum there."], "values": {"mean_charges_e": {"Ba": 1.28, "Ga": 0.14, "Ge": -0.68, "P": -1.48}, "mean_basin_volumes_Å3": {"Ba": 27.5, "Ga": 19.0, "Ge": 27.4, "P": 31.2}}, "structure": {"cell": {"a": 10.796, "b": 4.928, "c": 8.459, "beta": 127.34}, "sites": [["Ba", "4i", 0.4285, 0, 0.1808], ["Ga", "4i", 0.2202, 0, 0.3525], ["Ge", "4i", 0.1484, 0, 0.5961], ["P", "2a", 0, 0, 0]], "relaxed_in": "r²SCAN", "starting_structure": "a calculated one from the Alexandria database"}, "ground_state": {"method": "r²SCAN", "program": "our DFT code", "energy_above_hull_meV_per_atom": 98, "magnetic_order": "none"}, "run_times": {"this_property": ["Our DFT code, r²SCAN single point with Bader charges (7 atoms, 500 k-points): 6 s on 16 vCPUs (AMD EPYC)."]}}